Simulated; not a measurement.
{"series": "Na adatoms on faces of Ru", "what_changes": "the face", "about": "These values are gathered from the members' own records, and the series may have further members that aren't given here. A pair of members is compared in the methods that have both. The methods disagree on it if two put it in opposite orders, each by more than any stated margin, and it's otherwise too close to tell if one is within that margin. Signs are counted likewise. A percentage is null where the mean size is within the margin. Agreement between methods doesn't show that they're right.", "quantities": [{"quantity": "barrier for hopping, in the easiest direction, in eV", "methods_and_checks": ["Plane-wave PAW in the DFT code. Sites and paths were searched on a learned potential that was corrected to each member's first method, and were converged in every semilocal one, while any hybrid's values are single points. A barrier for hopping is the highest saddle on the lowest route that was found from the adatom's lowest site to a copy of it, less that site's energy. On flat faces, mostly of metals, r²SCAN+rVV10's barriers have a median error of 26% against 87 measurements, which misses our mark of 20%."], "members": [{"member": "Ru(0001)", "note": "Its own record lists a doubt.", "r²SCAN+rVV10": 0.009, "PBEsol": 0.011, "RPBE": 0.01}, {"member": "Ru(10-10)", "note": "Its own record lists a doubt.", "PBEsol": 0.007, "r²SCAN+rVV10": 0.004, "RPBE": 0.006}], "agreement": {"margin": 0.02, "all methods": {"on_each_member's_sign": {"agree": 0, "disagree": 0, "too_close_to_tell": 2}, "on_each_pair's_order": {"agree": 0, "disagree": 0, "too_close_to_tell": 1}}, "PBEsol against r²SCAN+rVV10": {"on_each_member's_sign": {"agree": 0, "disagree": 0, "too_close_to_tell": 2}, "on_each_pair's_order": {"agree": 0, "disagree": 0, "too_close_to_tell": 1}, "mean_difference": 0.0025, "mean_absolute_difference_as_percent_of_the_mean_size": null, "mean_absolute_difference_in_changes_between_members_as_percent_of_their_mean_size": null}, "RPBE against r²SCAN+rVV10": {"on_each_member's_sign": {"agree": 0, "disagree": 0, "too_close_to_tell": 2}, "on_each_pair's_order": {"agree": 0, "disagree": 0, "too_close_to_tell": 1}, "mean_difference": 0.0015, "mean_absolute_difference_as_percent_of_the_mean_size": null, "mean_absolute_difference_in_changes_between_members_as_percent_of_their_mean_size": null}}}, {"quantity": "adsorption energy, in eV", "methods_and_checks": ["Plane-wave PAW in the DFT code. Sites and paths were searched on a learned potential that was corrected to each member's first method, and were converged in every semilocal one, while any hybrid's values are single points. An adsorption energy is from the clean slab and the free atom, and is negative where the atom binds. Against 26 measured adsorption energies of metal atoms, nearly all on metals, r²SCAN+rVV10's median error is 26% (0.53 eV; always guessing the measured median gives 15%), and it binds too strongly in 21. That misses our mark of 10%."], "members": [{"member": "Ru(0001)", "note": "Its own record lists a doubt.", "r²SCAN+rVV10": -2.574, "PBEsol": -2.523, "RPBE": -2.104}, {"member": "Ru(10-10)", "note": "Its own record lists a doubt.", "PBEsol": -2.474, "r²SCAN+rVV10": -2.575, "RPBE": -2.076}], "agreement": {"margin": 0.02, "all methods": {"on_each_member's_sign": {"agree": 2, "disagree": 0}, "on_each_pair's_order": {"agree": 0, "disagree": 0, "too_close_to_tell": 1}}, "PBEsol against r²SCAN+rVV10": {"on_each_member's_sign": {"agree": 2, "disagree": 0}, "on_each_pair's_order": {"agree": 0, "disagree": 0, "too_close_to_tell": 1}, "mean_difference": 0.076, "mean_absolute_difference_as_percent_of_the_mean_size": 3.0, "mean_absolute_difference_in_changes_between_members_as_percent_of_their_mean_size": null}, "RPBE against r²SCAN+rVV10": {"on_each_member's_sign": {"agree": 2, "disagree": 0}, "on_each_pair's_order": {"agree": 0, "disagree": 0, "too_close_to_tell": 1}, "mean_difference": 0.484, "mean_absolute_difference_as_percent_of_the_mean_size": 18.8, "mean_absolute_difference_in_changes_between_members_as_percent_of_their_mean_size": null}}}]}